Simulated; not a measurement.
{"material": "amorphous Ti₆₄Ta₂₄P₁₂", "family": "amorphous metals", "design": {"base": "Ti", "second": "Ta", "second_percent": 24, "third": "P", "third_percent": 12, "fourth": null, "fourth_percent": 0}, "nominal_atomic_percent": {"P": 12.0, "Ta": 24.0, "Ti": 64.0}, "method": "One cell of this glass, which learned potentials quenched from the melt and DFT then relaxed. One cell's values scatter about the glass's. So fast a quench leaves more disorder than a real glass has, and the composition may really crystallise or unmix. VASP then calculated the cells in r²SCAN at one k-point, without spin. A cell counts as relaxed if no force is over 0.15 eV/Å. For the moduli, our DFT code relaxed the atoms of this cell further, to a tolerance of 0.01 eV/Å, in r²SCAN at one k-point, at VASP's volume and with spin treated as in VASP. No atom moved by more than 0.06 Å. Our DFT code then relaxed the atoms again under each of six strains, at ±1%. A cell gives no moduli if an atom then moves by over 0.15 Å. One k-point is coarse for a metal, so a finer mesh could move the moduli either way. The moduli are Voigt's averages, an upper bound. Neighbours are counted within the mean of their solid-angle shells (but within 0.4 Å of the sum of their covalent radii for a pair of B or P with B, Si, P or Ge), and their means are over the atoms. The mean bond length averages each kind of bond's median. The formation energy is from the elements' crystals and molecules, whose runs had their own cutoff and k-meshes, with no correction.", "check_against_measurements": {"summary": "Against measurements on amorphous metals, this method's mean error, and its root-mean-square error in a change, were: density 3% high and 9% (31 cases); Young's modulus 9% low and 17% (58 cases, and 2 with no value). Over amorphous materials of all sorts, they were 1% high and 2% for 50 bond lengths, and 1% high and 13% for 53 coordination numbers. No formation energy or thermal conductivity was compared. Magnetisations were compared almost only for alloys rich in Fe, Co and Ni. The spins start parallel, so a dilute alloy can keep a moment here and really be no ferromagnet, as Co₄₅Y₅₅ did, with 0.12 T. Moduli for which DFT relaxed the atoms under strain, as here, weren't compared with measurements. In those that were, a learned potential proposed how the atoms shift, which relaxes them less fully, and so gives stiffer values. So this record's method is probably further below measured moduli, on average, than that comparison shows.", "properties": {"density": {"bar": "missed, with an error in a change of 9%, against a bar of 5.5% and 80% for predicting no change", "least_change_taken_as_resolved": "10%"}, "Young's modulus": {"bar": "unchecked", "least_change_taken_as_resolved": "22%"}}}, "atoms_in_the_cell": {"P": 12, "Ta": 24, "Ti": 64}, "density_g_per_cm3": 7.694, "youngs_modulus_gpa": 101.082, "mean_coordination": 12.06, "mean_bond_length_angstrom": 2.873, "formation_energy_ev_per_atom": -0.227, "bulk_modulus_gpa": 137.541, "shear_modulus_gpa": 36.69, "failures": [], "structure_from_the_learned_potential": {"cubic_cell_side_angstrom": 11.913, "positions_angstrom": {"P": [[2.446, 2.383, 4.045], [2.227, 10.116, 9.432], [9.806, 7.197, 9.524], [4.051, 5.422, 9.849], [7.025, 10.411, 5.894], [6.728, 5.029, 3.353], [1.992, 5.815, 7.272], [6.666, 4.72, 0.39], [8.935, 4.163, 5.98], [3.373, 6.165, 3.963], [5.806, 2.659, 6.184], [2.466, 9.604, 4.536]], "Ta": [[10.83, 4.747, 9.629], [2.442, 0.324, 11.09], [6.076, 6.403, 8.419], [8.819, 1.532, 9.398], [1.84, 4.558, 5.102], [1.369, 7.652, 5.651], [3.253, 2.654, 9.492], [9.44, 0.125, 11.737], [2.357, 9.529, 0.02], [9.459, 1.814, 2.17], [3.02, 6.842, 11.847], [5.299, 8.647, 1.253], [0.529, 1.962, 5.785], [0.319, 9.482, 7.838], [4.743, 9.254, 10.322], [0.235, 9.306, 3.284], [9.805, 8.097, 2.629], [8.806, 6.053, 4.346], [3.334, 2.152, 6.526], [3.057, 9.859, 6.988], [11.317, 5.248, 6.16], [4.962, 1.516, 11.499], [0.351, 3.079, 2.365], [11.57, 5.233, 0.553]], "Ti": [[7.481, 9.338, 3.427], [7.135, 0.257, 1.503], [10.534, 3.673, 4.189], [4.554, 4.031, 4.306], [7.602, 3.736, 8.032], [0.3, 8.044, 10.383], [0.401, 10.771, 5.589], [9.705, 10.991, 2.647], [0.242, 0.712, 0.791], [5.986, 2.869, 1.985], [9.897, 1.143, 4.919], [5.17, 11.897, 6.465], [2.731, 0.067, 4.973], [6.581, 5.246, 5.95], [5.558, 9.094, 7.542], [7.473, 6.886, 1.608], [8.89, 4.507, 1.819], [1.142, 3.561, 7.864], [4.594, 11.291, 1.293], [7.898, 0.967, 6.647], [1.598, 5.287, 9.926], [4.133, 6.948, 6.193], [1.407, 3.113, 11.693], [4.901, 1.265, 3.971], [7.512, 7.946, 5.965], [2.931, 1.752, 1.727], [2.932, 8.079, 2.611], [4.844, 5.891, 1.852], [7.665, 2.436, 11.734], [10.591, 8.006, 5.474], [7.472, 0.114, 4.058], [2.199, 5.055, 2.004], [4.22, 4.457, 7.524], [7.527, 8.268, 9.852], [10.521, 11.869, 7.728], [4.095, 4.122, 0.087], [5.752, 6.694, 11.181], [10.312, 2.807, 7.493], [6.657, 11.33, 10.914], [5.949, 3.899, 10.037], [11.8, 6.888, 8.065], [5.922, 1.671, 8.634], [0.232, 0.579, 3.427], [8.307, 5.316, 10.514], [5.725, 7.236, 3.934], [11.895, 1.869, 9.679], [4.29, 11.686, 9.086], [11.907, 11.147, 10.202], [9.422, 8.989, 7.734], [0.604, 7.622, 1.161], [10.393, 2.847, 11.688], [2.267, 10.919, 2.395], [8.046, 9.482, 0.623], [9.637, 9.79, 10.139], [11.702, 6.179, 3.427], [7.593, 2.92, 4.284], [4.923, 10.03, 4.36], [1.622, 0.305, 7.954], [2.991, 7.566, 8.787], [8.925, 6.126, 7.488], [7.487, 10.965, 8.424], [9.802, 7.282, 0.004], [11.207, 9.861, 0.611], [9.453, 10.508, 5.382]]}}, "structure_relaxed_by_dft": {"cubic_cell_side_angstrom": 11.885, "positions_angstrom": {"P": [[2.503, 2.328, 4.077], [2.146, 10.071, 9.431], [9.703, 7.164, 9.499], [4.056, 5.408, 9.817], [7.076, 10.372, 5.957], [6.72, 5.002, 3.292], [1.968, 5.85, 7.245], [6.628, 4.683, 0.39], [8.997, 4.054, 5.917], [3.324, 6.126, 3.9], [5.812, 2.627, 6.107], [2.493, 9.559, 4.528]], "Ta": [[10.824, 4.769, 9.65], [2.511, 0.327, 10.987], [6.133, 6.4, 8.392], [8.672, 1.556, 9.396], [1.836, 4.524, 5.081], [1.328, 7.624, 5.567], [3.225, 2.674, 9.442], [9.425, 0.087, 11.642], [2.203, 9.612, 0.167], [9.499, 1.787, 2.17], [3.032, 6.909, 11.799], [5.251, 8.653, 1.227], [0.558, 1.983, 5.817], [0.15, 9.483, 7.818], [4.646, 9.291, 10.334], [0.281, 9.34, 3.179], [9.737, 8.095, 2.675], [8.826, 5.98, 4.306], [3.332, 2.176, 6.52], [3.002, 9.784, 6.996], [11.33, 5.24, 6.149], [4.957, 1.564, 11.462], [0.554, 2.949, 2.411], [11.413, 5.063, 0.69]], "Ti": [[7.436, 9.451, 3.362], [7.238, 0.167, 1.561], [10.613, 3.681, 4.067], [4.546, 4.003, 4.25], [7.574, 3.732, 7.943], [0.346, 8.058, 10.365], [0.418, 10.723, 5.594], [9.665, 10.958, 2.725], [0.299, 0.632, 0.787], [6.016, 2.763, 1.986], [9.847, 1.253, 4.988], [5.152, 11.834, 6.468], [2.721, 0.026, 5.103], [6.559, 5.27, 5.91], [5.533, 9.004, 7.451], [7.45, 6.854, 1.563], [8.828, 4.491, 1.805], [1.126, 3.603, 7.867], [4.636, 11.297, 1.221], [7.903, 0.99, 6.707], [1.568, 5.337, 9.944], [4.074, 6.987, 6.083], [1.522, 3.081, 11.693], [4.884, 1.175, 3.963], [7.507, 7.892, 5.767], [3.15, 1.866, 1.736], [2.887, 8.079, 2.571], [4.827, 5.874, 1.825], [7.668, 2.462, 11.751], [10.53, 8.015, 5.486], [7.521, 0.171, 4.124], [2.169, 5.078, 1.935], [4.213, 4.479, 7.478], [7.457, 8.216, 9.95], [10.478, 11.884, 7.862], [4.108, 4.127, 0.071], [5.735, 6.686, 11.179], [10.358, 2.812, 7.588], [6.581, 11.32, 10.915], [5.96, 3.888, 9.935], [11.73, 6.942, 8.058], [5.822, 1.717, 8.584], [0.045, 0.517, 3.469], [8.325, 5.212, 10.548], [5.708, 7.231, 3.857], [0.174, 1.873, 9.727], [4.256, 11.621, 8.933], [11.874, 11.154, 10.259], [9.122, 8.897, 7.672], [0.561, 7.529, 1.093], [10.375, 2.75, 11.581], [2.339, 11.052, 2.479], [7.961, 9.433, 0.572], [9.644, 9.768, 9.949], [11.712, 6.197, 3.401], [7.633, 2.921, 4.191], [4.939, 9.915, 4.435], [1.592, 0.29, 7.973], [3.064, 7.555, 8.737], [8.895, 6.072, 7.424], [7.319, 10.99, 8.477], [9.808, 7.27, 0.019], [11.106, 9.806, 0.608], [9.494, 10.559, 5.437]]}}, "run_times": ["tight r²SCAN relaxation in our DFT code, 6 runs (100 atoms): 35 to 54 s each on 16 vCPUs (AMD EPYC).", "r²SCAN relaxations in our DFT code at a strain of each sign, 21 runs (100 atoms): 67 to 256 s each on 16 vCPUs (AMD EPYC, Intel Xeon)."]}